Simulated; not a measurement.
{"formula": "TiTe2", "space_group": "P-3m1", "property": "band gap", "method": {"name": "HSE06, without phonons or spin–orbit coupling, but for the values that name the coupling", "program": "dft", "known_error": "In our tests HSE06 closed several narrow gaps, of up to 0.3 eV, and an optical one of 0.75 eV. A zero can also be false where the real crystal has a lower symmetry."}, "notes": ["The calculation keeps the crystal's symmetry, so it could miss a gap that needs orbitals or charges to order, or atoms to pair."], "caution": "The crystal's structure or ground state is in some doubt; see the notes after the results.", "structure": {"cell": {"a": 3.78, "c": 6.622}, "sites": [["Ti", "1a", 0, 0, 0], ["Te", "2d", "1/3", "2/3", 0.2564]], "relaxed_in": "r²SCAN+rVV10", "starting_structure": "a measured one from the Crystallography Open Database"}, "values": {"band_gap_eV": 0.0, "band_gap_with_spin_orbit_eV": 0.0}, "measured": ["Measured: band gap 0 eV (metallic, no gap)."], "ground_state": {"method": "r²SCAN+rVV10", "program": "dft", "energy_above_hull_meV_per_atom": 0, "band_gap_eV": 0.0, "band_gap_with_spin_orbit_eV": 0.0, "magnetic_order": "none"}, "notes_on_the_results": {"notes": ["When HSE06 is made self-consistent with spin–orbit coupling, there is still no gap.", "The remaining notes are on the crystal's structure and ground state.", "Only estimates put some other structures of this formula higher, so one may still be lower. They rest on stored DFT results in the DFT code's r²SCAN, shifted by a fit to the scale of the DFT code's r²SCAN+rVV10. Only the shift depends on structures that a learned potential relaxed."]}, "run_times": {"this_property": ["HSE06 single point with band energies (3 atoms, 196 k-points, bands at 1 k-point): 20 s on 16 vCPUs (AMD EPYC).", "HSE06 single point (3 atoms, 196 k-points): 11 s on 16 vCPUs (Intel Xeon).", "r²SCAN+SOC single point with band energies (3 atoms, 375 k-points, with a search for the band edges): 40 s on 4 vCPUs (AMD EPYC).", "HSE06+SOC single point with band energies (3 atoms, 196 k-points, bands at 1 k-point): 58 s on 16 vCPUs (Intel Xeon).", "r²SCAN single point, 2 runs (3 atoms): 3 s (144 k-points) and 12 s (3,000 k-points) on 4 vCPUs.", "r²SCAN single point with band energies (3 atoms, 648 k-points, bands at 320 k-points): 10 s on 4 vCPUs (Intel Xeon).", "Together these used 28 vCPU-minutes."]}}